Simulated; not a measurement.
{"formula": "CuBi2", "space_group": "C2/m", "property": "plasma frequency and Fermi velocity", "method": {"name": "r²SCAN+rVV10", "program": "The DFT code and BoltzTraP2 26.3.1", "known_error": "In our tests on 28 metals, its plasma frequencies missed the measured ones by 13% in the median and were mostly too high, most of all in the magnets Fe and FeSn, at 1.7 and 2.6 times the measured."}, "notes": ["BoltzTraP2 interpolated the bands from 1026 irreducible k-points. The sums over the Fermi surface are at 300 K, without spin–orbit coupling. The plasma frequency is Drude's, unscreened. All electrons are taken to have one mean free path λ, which isn't calculated. Correlations that make electrons heavier are left out."], "values": {"plasma_frequency_eV": 5.47, "rms_fermi_velocity_1e5_m_per_s": 8.62, "resistivity_times_mean_free_path_1e-16_ohm_m2": 14.9, "lowest_plasma_frequency_eV": 4.57, "highest_plasma_frequency_eV": 5.93, "resistivity_times_mean_free_path_along_best_axis_1e-16_ohm_m2": 12.9, "resistivity_times_mean_free_path_along_worst_axis_1e-16_ohm_m2": 20.4}, "structure": {"cell": {"a": 12.967, "b": 4.108, "c": 5.659, "beta": 101.25}, "sites": [["Cu", "4i", 0.2271, 0, 0.3606], ["Bi", "4i", 0.1628, 0, 0.8274], ["Bi", "4i", 0.4237, 0, 0.695]], "relaxed_in": "r²SCAN+rVV10", "starting_structure": "a calculated one from the Alexandria database"}, "ground_state": {"method": "r²SCAN+rVV10", "program": "dft", "energy_above_hull_meV_per_atom": 137, "magnetic_order": "none"}, "notes_on_the_results": {"notes": ["The plasma frequency is 5.93 eV normal to the ab plane, 5.79 along b and 4.57 along a, with a root mean square of 5.47. On their own k-mesh, these sums have 0.38 states per eV and atom at the Fermi level.", "The resistivity times λ is 12.9 × 10⁻¹⁶ Ω m² normal to the ab plane, 13.4 along b and 20.4 along a, with a harmonic mean of 14.9."]}, "run_times": {"this_property": ["r²SCAN+rVV10 single point with band energies, 5 runs (6 atoms, 360 k-points): from 9 s (bands at 320 k-points) to 24 s (bands at 1,026 k-points) on 16 vCPUs (AMD EPYC), summing to 68 s.", "BoltzTraP2, band interpolation and Boltzmann transport, 3 runs (6 atoms): from 11 s (5 bands, 384 irreducible k-points) to 15 s (5 bands, 148 irreducible k-points) on 4 vCPUs, summing to 39 s.", "Together these used 21 vCPU-minutes."]}}